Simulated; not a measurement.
{"formula": "KSi2N3", "space_group": "Cmc2_1", "property": "lattice thermal conductivity", "of": {"temperature_K": 600}, "method": {"name": "the phonons' Boltzmann equation with three-phonon, four-phonon and isotope scattering, and wave-like tunnelling between branches, on forces from r²SCAN", "program": "The DFT code, phono3py 4.13 and FourPhonon 1.3, with our own scripts for the force constants", "known_error": "In our test of r²SCAN near 300 K on 44 crystals that are bonded in three dimensions, it lay typically 13% above single crystals' measured values and 50% above polycrystals', and one in ten was off by a factor of 2."}, "notes": ["The conductivity is a mean over directions, for the perfect lattice as it is at 0 K, whether or not that survives to this temperature.", "The force constants were fitted to the forces in 118 randomly displaced supercells, with Born charges found by perturbation theory with r²SCAN.", "The strongest bonds set the cubic forces' share, which says little of a loosely held atom.", "The carriers' medians are weighted by the heat that each mode carries, and that of the free path needn't be the product of the other two. These medians follow whichever modes still carry the heat, so more scattering can raise them.", "Branches are counted from the lowest at each wavevector.", "The phonons' mesh has 810 wavevectors, and a listed mode's share of the heat is that of all its equivalent wavevectors together. The modes nearest Γ also stand for the longer waves that the mesh misses, so their shares, and those of the lowest frequencies, depend on the mesh.", "Tunnelling between branches is in the conductivity, and is left out of the shares of the heat and of the medians.", "The crystal is taken as perfectly ordered, and any mixing of its elements on one kind of site, as in a solid solution, would usually lower the conductivity, and greatly if their masses differ widely.", "An element's sites are numbered in the order in which the structure lists them.", "Wavevectors q are in the reciprocal axes of the conventional cell.", "The remaining notes are on the crystal's structure and ground state.", "The gap in r²SCAN is typically 20 to 30% too narrow, by our tests."], "caution": "The crystal's structure or ground state is in some doubt; see the notes after the results.", "structure": {"cell": {"a": 9.486, "b": 5.659, "c": 5.002}, "sites": [["K", "4a", 0, 0.148, 0], ["Si", "8b", 0.1745, 0.3592, 0.4929], ["N", "4a", 0, 0.3289, 0.5055], ["N", "8b", 0.2385, 0.3811, 0.1578]], "relaxed_in": "r²SCAN", "starting_structure": "a calculated one from the Materials Project"}, "values": {"conductivity_W_per_m_K": 20, "conductivity_by_axis_W_per_m_K": {"a": 19, "b": 19, "c": 21}, "isotopically_pure_conductivity_W_per_m_K": 20, "conductivity_in_100_nm_grains_W_per_m_K": 12, "conductivity_by_axis_within_one_100_nm_grain_W_per_m_K": {"a": 12, "b": 11, "c": 13}, "frequency_below_which_heat_is_carried_in_100_nm_grains_cm-1": {"50%": 172, "90%": 533}, "percent_of_heat_by_the_lowest_three_branches_in_100_nm_grains": 53, "lattice_thermal_diffusivity_mm2_per_s": 6.2, "isochoric_heat_capacity_MJ_per_m3_K": 3.18, "heat_carriers": {"median_free_path_nm": 59, "median_speed_km_per_s": 5.2, "median_lifetime_ps": 9.4, "percent_of_heat_capacity_that_carries_half_the_heat": 0.81}, "frequency_below_which_heat_is_carried_cm-1": {"50%": 119, "90%": 429}, "percent_of_heat_by_frequency_cm-1": {"0 to 100": 38, "100 to 200": 33, "200 to 300": 9, "300 to 400": 9, "400 to 500": 4, "500 to 600": 3, "over 600": 4}, "percent_of_heat_by_branch": {"1": 26, "2": 24, "3": 20, "4": 1, "5": 0, "6": 0, "7 to 36": 28}, "modes_that_carry_the_most_heat": [{"branch": 3, "at": "q = (0, 1/9, 0)", "equivalent_wavevectors": 2, "frequency_cm-1": 68, "speed_km_per_s": 10, "lifetime_ps": 38, "percent_of_heat": 2.5}, {"branch": 3, "at": "q = (1/5, 1/9, 1/9)", "equivalent_wavevectors": 8, "frequency_cm-1": 119, "speed_km_per_s": 8.9, "lifetime_ps": 14, "percent_of_heat": 2.4}, {"branch": 2, "at": "q = (0, 0, 1/9)", "equivalent_wavevectors": 2, "frequency_cm-1": 47, "speed_km_per_s": 6.1, "lifetime_ps": 75, "percent_of_heat": 2.2}, {"branch": 2, "at": "q = (0, 1/9, 0)", "equivalent_wavevectors": 2, "frequency_cm-1": 41, "speed_km_per_s": 6.2, "lifetime_ps": 84, "percent_of_heat": 2.1}, {"branch": 3, "at": "q = (1/5, 1/9, 0)", "equivalent_wavevectors": 4, "frequency_cm-1": 100, "speed_km_per_s": 10, "lifetime_ps": 16, "percent_of_heat": 2.0}, {"branch": 3, "at": "q = (1/5, 0, 0)", "equivalent_wavevectors": 2, "frequency_cm-1": 85, "speed_km_per_s": 12, "lifetime_ps": 19, "percent_of_heat": 2.0}, {"branch": 1, "at": "q = (1/5, 0, 1/9)", "equivalent_wavevectors": 4, "frequency_cm-1": 61, "speed_km_per_s": 5.9, "lifetime_ps": 44, "percent_of_heat": 1.9}, {"branch": 3, "at": "q = (1/5, 0, 1/9)", "equivalent_wavevectors": 4, "frequency_cm-1": 102, "speed_km_per_s": 9.6, "lifetime_ps": 16, "percent_of_heat": 1.9}], "heat_capacity_weighted_anharmonic_linewidth_percent_of_frequency": 0.88, "cubic_forces_at_classical_thermal_displacements_percent_of_harmonic": 16, "four_phonon_percent_of_heat_carrying_phonons_scattering": 7, "tunnelling_percent_of_conductivity": 2}, "ground_state": {"method": "r²SCAN", "program": "dft", "energy_above_hull_meV_per_atom": 21, "magnetic_order": "none"}, "notes_on_the_results": {"notes": ["The conductivity would be 8% higher without four-phonon scattering, and 1% lower in the relaxation-time approximation.", "Our own correction for the longest sound waves, which phono3py's mesh samples poorly, gives 13% of the conductivity.", "The grains' walls are taken to scatter every phonon. The conductivity in grains includes 0.49 W/(m K) of tunnelling, which was calculated again with the walls' scattering added to the modes' widths. The values by axis within one grain include tunnelling.", "By the fitted force constants, the lowest optical mode at Γ is 196 cm⁻¹, moving the atoms mostly along a, with 92% of its kinetic energy on K; and the lowest mode of the waves that double the cell, at the zone-boundary point q = (1, 0, 0), is 142 cm⁻¹, with 35% of its kinetic energy on Si, 33% on K and 32% on N (31% on N2). A mode can be low because its atoms are heavy, so these shares needn't show which atom is held most loosely.", "A separate calculation of its harmonic spectrum, by frozen waves, found no imaginary mode at its own wavevectors.", "The remaining notes are on the crystal's structure and ground state.", "The crystal lies 21 meV per atom above another structure of this formula, one built by analogy with a form of KSi₂P₃, in space group C2/c."]}, "run_times": {"this_property": ["Drawing of randomly displaced supercells: 2 s on 4 vCPUs (Intel Xeon).", "r²SCAN single point, 62 runs: from 9 s (36 atoms, 9 k-points) to 26 s (60 atoms, 6 k-points) on 4 vCPUs (Intel Xeon), summing to 17 min.", "r²SCAN single point, 60 runs: from 4 s (48 atoms, 12 k-points) to 26 s (60 atoms, 9 k-points) on 16 vCPUs, summing to 12 min.", "r²SCAN DFPT permittivity and Born charges with their ground state (12 atoms, 72 k-points, further k-points of its own for the field's response): 6 s on 16 vCPUs (Intel Xeon).", "phono3py and FourPhonon, phonon Boltzmann transport with three-phonon scattering and randomly sampled four-phonon processes, after a fit of force constants to given forces (12 atoms, 810 three-phonon q-points): 3.4 min on 16 vCPUs (AMD EPYC).", "Together these used 5.1 vCPU-hours."]}}